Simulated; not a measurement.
{"formula": "LaCo3", "space_group": "Pmmn", "property": "magnetocrystalline anisotropy and orbital moments", "method": {"name": "r²SCAN with spin–orbit coupling, in the projected form, by second variation, summed by tetrahedra, without the spins' canting", "program": "dft", "known_error": "On 20 ferromagnetic metals in our tests, given their measured structures and orders, it had the measured easy direction for 16 and the anisotropy constant within a factor of two for 10, but another order can reverse its sign. r²SCAN has no unique form for spins that can tilt. On 60 random magnets with small cells, in the DFT code but with smearing, older PAW data and coarser k-meshes, the spin–orbit part in its multicollinear form, which we trust less, differed from the projected form's by a median of 21%, and had the other sign for 6."}, "notes": ["The anisotropy is for 0 K, and includes the dipolar energy. We haven't tested the orbital moments against measurements.", "The remaining notes are on the crystal's structure and ground state.", "r²SCAN puts the magnetic metals Cr, Fe and Co too low in energy beside many of their compounds, so one that has been made can seem unstable, most of all where that element is among its competing phases.", "r²SCAN can give a metal moments that are too large, or that the real one lacks, and can choose the wrong order."], "structure": {"origin_choice": 2, "cell": {"a": 4.068, "b": 6.403, "c": 5.54}, "sites": [["La", "2a", 0.25, 0.25, 0.1202], ["Co", "2b", 0.25, 0.75, 0.3666], ["Co", "4e", 0.25, 0.0644, 0.5913]], "relaxed_in": "r²SCAN", "starting_structure": "a calculated one from the Alexandria database"}, "values": {"anisotropy_constant_MJ_per_m3": 0.14, "anisotropy_energy_meV_per_magnetic_atom": 0.021, "easy_axis": "b", "hard_axis": "c", "direction_is_clear_of_the_k_point_error": true, "orbital_moments_μB": {"spins along b": {"La": 0.001, "Co1": 0.08, "Co2": 0.08}, "spins along a": {"La": -0.006, "Co1": 0.081, "Co2": 0.08}}}, "ground_state": {"method": "r²SCAN", "program": "dft", "energy_above_hull_meV_per_atom": 11, "magnetic_order": "antiferromagnetic"}, "notes_on_the_results": {"notes": ["In the calculated order, spins are parallel out to 4.71 Å, and opposed in all of the Co1–Co2 pairs at 4.74 Å and in all of the Co2–Co2 pairs at 5.03 Å. An element's sites are numbered as they come in the structure. The real crystal's pattern can be another.", "Spin–orbit coupling is added to the collinear state by second variation. In r²SCAN the spin moments within atomic spheres are La ±0.06, Co1 ±1.85, Co2 ±1.78 μB.", "The easiest direction is b. Spins along a cost 0.0215 meV per magnetic atom more, and along c, the hardest, 0.1306. The barrier between the first two is K = 0.143 MJ/m³, to within about 0.024 from the k-points and how they are summed.", "In meV per magnetic atom, the energy along a less that along b is made of +0.0242 from spin–orbit coupling in second variation with smearing, +0.0043 from removing the smearing and −0.0070 from the dipolar fields between the atoms (without a sample's shape). Half the change in each element's spin–orbit energy is La −0.0058, Co +0.0293. That splits what two elements cause together equally between them, and would add up to the first part if second order were exact.", "Orbital moments are means over a site's atoms, projected on orthogonalised (Löwdin) atomic orbitals, in second variation, and positive where parallel to the atom's spin.", "The dipolar part is summed over the spin density of the run without spin–orbit coupling. It leaves out each atom's field on itself, taking an atom to be all the points that lie nearest to it. With touching spheres as the atoms, it would be −0.0072 meV per magnetic atom, in place of −0.0070.", "In its projected form, r²SCAN sees the spin density only along the direction that is being tested, so a tilt of the spins away from that direction has no exchange field. Symmetry lets the spins cant when they lie along some of these directions. The projected form leaves out the energy of that canting, which can exceed the whole anisotropy, and reverse its sign.", "The finest k-mesh has 1,296 points. The directions' energies are summed on it by tetrahedra, which have no smearing but converge more slowly with the k-mesh. The density, the spin and orbital moments and the elements' shares have a Gaussian smearing of 0.1 eV. The PAW data and the cutoff, of 561 eV, are the defaults of the DFT code.", "The remaining notes are on the crystal's structure and ground state.", "The crystal lies 11 meV per atom above another structure of this formula, one from Alexandria in space group R-3m."]}, "run_times": {"this_property": ["r²SCAN single point (16 atoms, 162 k-points, spin-polarised): 35 s on 8 vCPUs (Intel Xeon).", "NumPy and SciPy, dipolar sum over the spin density: 6 s on 8 vCPUs (Intel Xeon).", "r²SCAN single point with force-theorem magnetic anisotropy, continued from the converged state (16 atoms, 162 k-points, 1,296-point k-mesh for the non-self-consistent bands, spin-polarised): 12 min on 8 vCPUs (Intel Xeon).", "Together these used 1.7 vCPU-hours."]}}